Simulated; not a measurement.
{"formula": "RuPt6Zn", "space_group": "P4/mmm", "property": "Bader charges", "method": {"name": "r²SCAN, with Bader's analysis of the density", "program": "our DFT code", "known_error": "In our tests on over 100 crystals, our DFT code's and VASP's mean charges of an element differed by 0.01 e in the median, and by about 0.3 e at most, in perchlorates, where our DFT code's match a calculation with all the electrons."}, "notes": ["Sites are numbered by element in the order of the structure's list, and are given only where an element's atoms differ by 0.05 e or more.", "A Bader charge is not an oxidation state: in a salt it's usually smaller, and in an alloy it also counts how the atoms share the space.", "Our own script averages the atoms' charges, and gives any maximum of the density on a bond between two like atoms of a non-metal or metalloid to those atoms.", "Electrons between the atoms, as in an electride, count as an atom's unless the density has a maximum there.", "The values leave out spin–orbit coupling.", "The remaining notes are on the crystal's structure and ground state.", "The magnetic orders were compared without spin–orbit coupling, which is strong on Ru, and can change which is lowest.", "r²SCAN can give a metal moments that are too large, or that the real one lacks, and can choose the wrong order."], "structure": {"cell": {"a": 3.916, "c": 7.811}, "sites": [["Ru", "1a", 0, 0, 0], ["Pt", "1c", 0.5, 0.5, 0], ["Pt", "1d", 0.5, 0.5, 0.5], ["Pt", "4i", 0, 0.5, 0.2509], ["Zn", "1b", 0, 0, 0.5]], "relaxed_in": "r²SCAN", "starting_structure": "a calculated one from the Alexandria database"}, "values": {"mean_charges_e": {"Ru": 0.62, "Pt": -0.23, "Zn": 0.79}, "charges_of_unlike_sites_e": {"Pt1": -0.21, "Pt2": -0.26, "Pt3": -0.24}, "mean_basin_volumes_Å3": {"Ru": 13.1, "Pt": 16.1, "Zn": 9.9}}, "ground_state": {"method": "r²SCAN", "program": "our DFT code", "energy_above_hull_meV_per_atom": 29, "magnetic_order": "ferromagnetic"}, "run_times": {"this_property": ["Our DFT code, r²SCAN single point with Bader charges (8 atoms, 810 k-points, spin-polarised): 90 s on 4 vCPUs (AMD EPYC)."]}}